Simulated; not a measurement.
{"formula": "Lu3Ni6Si2", "space_group": "Im-3m", "property": "optical response and colour of a metal", "method": {"name": "r²SCAN", "program": "dft", "known_error": "In our tests on 21 metals, its reflectance near 633 nm missed the measured one by 4 percentage points in the median, but by 19 to 28 in copper, TiN and AuAl₂, and in an earlier test by 38 in VN."}, "notes": ["The spectrum is that of independent particles, without local fields or spin–orbit coupling. The free electrons' damping isn't calculated, but taken as 0.1 eV. The transitions between bands are smeared by 0.1 eV, and their lifetimes, which would smooth peaks and dips, are left out.", "A reflectance is a flat surface's at normal incidence, and the colour is that of its mirror reflection in daylight. They and ε are means over polarisations. The film is free-standing and has that mean ε, and the sunlight is AM1.5G. The sphere is far smaller than the wavelength, and a value for a range is a mean over photon energy. The dip is the lowest clear local minimum from 390 to 750 nm, and its place is only rough.", "The lowest plasmon is taken as the first energy at which ε₁ rises through zero with an ε₂ under 2, or under 5 if that zero is sharp. The strongest peak of energy loss can lie far higher. Over 8 eV ε₁ often grazes zero, so the plasmon can be many eV wide, and another zero could have counted. Its energy hasn't been tested against measurement."], "structure": {"cell": {"a": 8.59}, "sites": [["Lu", "12e", 0.286, 0, 0], ["Ni", "24h", 0, 0.3306, 0.3306], ["Si", "8c", 0.25, 0.25, 0.25]], "relaxed_in": "r²SCAN", "starting_structure": "a calculated one from the Materials Project"}, "values": {"unscreened_plasma_energy_of_free_electrons_eV": 1.66, "lowest_plasmon_eV": 16.25, "interband_onset_eV": null, "reflectance_percent": {"450 nm": 52, "550 nm": 65, "633 nm": 69, "650 nm": 69}, "permittivity_at_633_nm": {"ε1": -13, "ε2": 31}, "dip_in_reflectance": {"wavelength_nm": 400, "reflectance_percent": 42}, "interband_ε2": {"0.5 eV": 91, "0.75 eV": 64, "1 eV": 31, "1.25 eV": 22, "1.5 eV": 34, "2 eV": 28, "3 eV": 9.2, "5 eV": 6.6}, "plasmonic_quality_−ε1/ε2_at_633_nm": 0.43, "colour_CIELAB": {"L*": 85, "a*": -3, "b*": 11, "C*": 12}, "sunlight_absorbed_by_an_opaque_piece_percent": 39, "daylight_through_a_10_nm_film_percent": 20, "absorption_of_a_small_sphere_in_water_um2_per_um3": {"400 to 700 nm": 18, "700 to 1350 nm": 3.9}, "mean_interband_ε2_from_800_to_2500_nm": 45}, "ground_state": {"method": "r²SCAN", "program": "dft", "energy_above_hull_meV_per_atom": 0, "magnetic_order": "none"}, "notes_on_the_results": {"notes": ["The mean ε₁ first rises through zero at 1.08 eV, but with an ε₂ of 26 that is too damped to count as a plasmon. The lowest zero that is sharp, or has little loss, is the plasmon at 16.25 eV.", "Up to 8 eV, the mean ε₂ of the transitions between bands has local peaks of 43 at 1.7 eV and 12 at 3.3 eV. It is already over 1 at 0.3 eV, the lowest energy that is looked at, so no onset is given. A clear window, in which it stays under 1 just above the plasmon, is looked for only where the plasmon lies under 5 eV.", "Between 0.5 and 5 eV, a small sphere of it in water absorbs with its most prominent peak at 2.88 eV, where its cross-section for each volume is 33 μm² per μm³ and ε is −2.2 + 9.1i. By 5 eV that cross-section has risen further, to 68. The sphere's plasmon needs ε₁ near −3.5 and a small ε₂."]}, "run_times": {"this_property": ["r²SCAN single point with independent-particle optics (22 atoms, 6×6×6 k-mesh, 379 bands, k·p interpolation between the k-points): 4.1 min on 4 vCPUs (Intel Xeon)."]}}